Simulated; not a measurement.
{"formula": "Mg8Pd2Cu", "space_group": "C2/m", "property": "electric field gradients and quadrupole couplings", "method": {"name": "r²SCAN", "program": "our DFT code", "known_error": "In our tests on 74 crystals, 83 quadrupole couplings of various elements lay typically 10% from the measured ones, and within 25% four times in five, though small ones can be far off."}, "notes": ["The gradients are for atoms at rest. Vzz is the tensor's principal value of largest size. A coupling is the size of eQVzz/h, for the isotope's tabulated quadrupole moment Q (Stone, IAEA, INDC(NDS)-0833, 2021). A site's number counts its element's sites in the structure's order.", "The gradient at Pd is what is left of large parts that cancel. In our repeats of gradients over 0.3 × 10²¹ V/m² that passed our other checks, our DFT code's and VASP's sizes differed by over a quarter at 3 of 36 sites of Pd and 12 of 55 of Pt."], "caution": "Some of these results are doubtful; see the notes after them.", "values": {"sites": {"Mg1": {"Vzz_1e21_V_per_m2": 1.93, "asymmetry": 0.09, "isotope": "25Mg", "quadrupole_coupling_size_MHz": 9.31, "highest_NQR_line_MHz": 2.79}, "Mg2": {"Vzz_1e21_V_per_m2": -0.22, "asymmetry": 0.49, "isotope": "25Mg", "quadrupole_coupling_size_MHz": 1.04, "highest_NQR_line_MHz": 0.298}, "Mg3": {"Vzz_1e21_V_per_m2": -0.58, "asymmetry": 0.95, "isotope": "25Mg", "quadrupole_coupling_size_MHz": 2.8, "highest_NQR_line_MHz": 0.746}, "Mg4": {"Vzz_1e21_V_per_m2": 0.91, "asymmetry": 0.49, "isotope": "25Mg", "quadrupole_coupling_size_MHz": 4.36, "highest_NQR_line_MHz": 1.25}, "Pd": {"Vzz_1e21_V_per_m2": 2.45, "asymmetry": 0.19, "isotope": "105Pd", "quadrupole_coupling_size_MHz": 39.1, "highest_NQR_line_MHz": 11.6}, "Cu": {"Vzz_1e21_V_per_m2": 1.25, "asymmetry": 0.57, "Vzz_axis": "at 23° to its shortest bond (to Mg)", "isotope": "63Cu", "quadrupole_coupling_size_MHz": 6.65, "highest_NQR_line_MHz": 3.5}}}, "structure": {"cell": {"a": 15.199, "b": 4.543, "c": 6.362, "beta": 110.93}, "sites": [["Mg", "4i", 0.1041, 0, 0.4423], ["Mg", "4i", 0.1647, 0, 0.938], ["Mg", "4i", 0.3097, 0, 0.7294], ["Mg", "4i", 0.4774, 0, 0.2294], ["Pd", "4i", 0.317, 0, 0.3168], ["Cu", "2a", 0, 0, 0]], "relaxed_in": "r²SCAN", "starting_structure": "a calculated one from the Alexandria database"}, "ground_state": {"method": "r²SCAN", "program": "our DFT code", "energy_above_hull_meV_per_atom": 42, "magnetic_order": "none"}, "notes_on_the_results": {"notes": ["At Cu, a coarser mesh of k-points changes the gradient by 11%.", "By Löwdin's projections, Cu's d orbitals hold 9.87 electrons, and dxy + dx²−y² − (dxz + dyz)/2 − dz² is −0.01, with z along the axis of Vzz. These counts move charge from anions to cations, so they compare only between sites with like neighbours, and to about 0.03 electron. A positive imbalance makes Vzz more positive, but uneven p orbitals, which aren't counted, often outweigh it.", "At Mg1, Mg2, Mg3, Mg4 and Pd, a coarser mesh of k-points may change the gradient by up to a quarter, or by 0.04 × 10²¹ V/m² where it is small.", "Where the asymmetry is near 1, Vzz's sign and axis say little."]}, "run_times": {"this_property": ["Our DFT code, r²SCAN single point with electric field gradients, 2 runs (11 atoms): 13 s (480 k-points) and 22 s (960 k-points) on 16 vCPUs (AMD EPYC).", "Our DFT code, r²SCAN single point (11 atoms, 480 k-points): 16 s on 16 vCPUs (AMD EPYC).", "Together these used 14 vCPU-minutes."]}}